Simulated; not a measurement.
{"formula": "C14H14Br4Hg2S2", "space_group": "C2/c", "property": "Bader charges", "method": {"name": "r²SCAN+rVV10, with Bader's analysis of the density", "program": "our DFT code", "known_error": "In our tests on over 100 crystals, our DFT code's and VASP's mean charges of an element differed by 0.01 e in the median, and by about 0.3 e at most, in perchlorates, where our DFT code's match a calculation with all the electrons."}, "notes": ["Sites are numbered by element in the order of the structure's list, and are given only where an element's atoms differ by 0.05 e or more.", "A Bader charge is not an oxidation state: in a salt it's usually smaller, and in an alloy it also counts how the atoms share the space.", "Our own script averages the atoms' charges, and gives any maximum of the density on a bond between two like atoms of a non-metal or metalloid to those atoms.", "The values leave out spin–orbit coupling.", "The remaining notes are on the crystal's structure and ground state.", "In a crystal of molecules, the gap in r²SCAN+rVV10 was typically 35 to 45% narrower than by G₀W₀ in our tests."], "values": {"mean_charges_e": {"Hg": 0.69, "C": -0.06, "H": 0.07, "S": 0.04, "Br": -0.41}, "charges_of_unlike_sites_e": {"C1": -0.03, "C2": -0.02, "C3": -0.04, "C4": -0.17, "C5": -0.04, "C6": -0.02, "C7": -0.09}, "mean_basin_volumes_Å3": {"Hg": 23.6, "C": 10.9, "H": 6.2, "S": 22.7, "Br": 36.1}}, "structure": {"cell": {"a": 21.585, "b": 11.587, "c": 7.81, "beta": 101.93}, "sites": [["Hg", "8f", 0.0838, 0.0924, 0.1943], ["C", "8f", 0.0735, 0.4707, 0.8721], ["C", "8f", 0.0931, 0.4182, 0.3421], ["C", "8f", 0.1121, 0.3766, 0.8586], ["C", "8f", 0.1521, 0.4022, 0.2995], ["C", "8f", 0.1713, 0.3933, 0.8188], ["C", "8f", 0.1914, 0.4962, 0.2877], ["C", "8f", 0.2209, 0.2137, 0.4673], ["H", "8f", 0.0278, 0.4572, 0.9053], ["H", "8f", 0.063, 0.3449, 0.3518], ["H", "8f", 0.0959, 0.2901, 0.8791], ["H", "8f", 0.1885, 0.2137, 0.5579], ["H", "8f", 0.2022, 0.32, 0.814], ["H", "8f", 0.2372, 0.4821, 0.2542], ["H", "8f", 0.2333, 0.1243, 0.446], ["S", "8f", 0.1787, 0.2625, 0.2526], ["Br", "8f", 0.014, 0.1683, 0.5064], ["Br", "8f", 0.1504, 0.0616, 0.8739]], "relaxed_in": "r²SCAN+rVV10", "starting_structure": "a measured one from the Crystallography Open Database"}, "ground_state": {"method": "r²SCAN+rVV10", "program": "our DFT code", "energy_above_hull_meV_per_atom": 111, "magnetic_order": "none"}, "notes_on_the_results": {"notes": ["The remaining notes are on the crystal's structure and ground state.", "Its volume ends 5% smaller than in the measured structure from which it began. The calculation leaves out thermal and zero-point expansion."]}, "run_times": {"this_property": ["Our DFT code, r²SCAN+rVV10 single point with Bader charges (72 atoms, 48 k-points): 51 s on 16 vCPUs (Intel Xeon)."]}}